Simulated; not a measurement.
{"formula": "PrMn4Al8", "space_group": "I4/mmm", "property": "surface energy and work function", "of": {"face": "(1 1 0)", "termination": "half a plane of PrMn2, with 2 Al at 1.43 Å beneath it as cut"}, "method": {"name": "r²SCAN on a slab", "program": "our DFT code", "known_error": "In our r²SCAN tests on four faces of Fe and Ni, work functions were 0.25 to 1.0 eV too low, and Fe's mean surface energy matched measurement; other magnets' are untested."}, "notes": ["The slab was started in the crystal's magnetic order, and no other was tried at the face.", "The surface stress is rough: in our test on one face of a metal, it went from 0.8 to 1.9 N/m with the mesh and the thickness.", "The moments are sizes, for each element's outermost atoms, however deep those lie. Each is within a sphere whose radius is about 0.4 of its atom's shortest bond, so a change in that bond at the face changes the value by that alone.", "The cut leaves half of one plane on each side, and a face that ends in a whole plane can have very different values.", "The cut breaks 24.5 Mn–Al (2.60 to 2.73 Å), 18.4 Pr–Al (3.10 to 3.27 Å), 12.3 Pr–Mn (3.43 Å) and 6.1 Al–Al (2.86 Å) bonds per nm², for the two new faces together.", "The slab is bare and stoichiometric. A learned potential (PET-OMat) chose its cut and starting positions, from which r²SCAN relaxed it. A reconstruction may have been missed, and no other thickness was tried.", "The remaining notes are on the crystal's structure and ground state.", "Pr is calculated as trivalent, with its 4f electrons held in the core, so their moment and levels are left out. Its PAW file is pslibrary's, regenerated with an added f projector that was set by agreement with VASP.", "A non-collinear magnetic order, of which none was calculated, may be lower.", "r²SCAN can give a metal moments that are too large, or that the real one lacks, and can choose the wrong order."], "caution": "The crystal's structure or ground state is in some doubt; see the notes after the results.", "structure": {"cell": {"a": 8.999, "c": 5.128}, "sites": [["Pr", "2a", 0, 0, 0], ["Mn", "8f", 0.25, 0.25, 0.25], ["Al", "8i", 0.345, 0, 0], ["Al", "8j", 0.2753, 0.5, 0]], "relaxed_in": "r²SCAN", "starting_structure": "a calculated one from the Materials Project", "slab": {"atoms": 52, "thickness_A": 12.7, "surface_cell": {"a": 5.13, "b": 12.73, "gamma": 90.0}}}, "values": {"surface_energy_J_per_m2": 1.7, "work_function_eV": 3.48, "tensile_surface_stress_averaged_over_directions_N_per_m": 0.7, "outer_atoms_move_out_from_slab_middle_A": {"Mn": 0.06, "Pr": -0.07}, "moment_within_spheres_of_topmost_atoms_μB": {"Mn": 3.88}, "their_moment_within_spheres_in_the_crystal_μB": {"Mn": 2.89}}, "ground_state": {"method": "r²SCAN", "program": "our DFT code", "energy_above_hull_meV_per_atom": 14, "magnetic_order_without_4f_moments": "antiferromagnetic"}, "notes_on_the_results": {"notes": ["Another cut of this face gives 1.59 J/m², as the mean of its two sides.", "The remaining notes are on the crystal's structure and ground state.", "Against the structure on which the magnetic orders were first compared, the lowest one's relaxation strains the crystal by up to 2.0% and shifts atoms by up to 0.04 Å."]}, "run_times": {"this_property": ["The learned potential PET-OMat, first guess at the structure, which DFT may not use (26 atoms): 7 s on 4 vCPUs (Intel Xeon).", "The learned potential PET-OMat, screening and relaxations of candidate slabs, 4 runs: from 58 s (at most 96 atoms, 1 face) to 3.4 min (at most 191 atoms, 6 faces) on 16 vCPUs (AMD EPYC), summing to 8.5 min.", "Our DFT code, r²SCAN relaxation in a fixed cell, 5 runs (spin-polarised, cell with vacuum): from 95 s (52 atoms, 24 k-points, 5 steps) to 4.9 min (78 atoms, 20 k-points, 5 steps) on 16 vCPUs (AMD EPYC), summing to 16 min.", "Our DFT code, r²SCAN single point, 8 runs (spin-polarised): from 79 s (26 atoms, 616 k-points) to 7.6 min (78 atoms, 42 k-points, cell with vacuum) on 16 vCPUs (AMD EPYC), summing to 24 min.", "Together these used 13 vCPU-hours.", "These runs were for 5 cuts of its faces together."]}}